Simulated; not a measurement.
{"formula": "MnSb3(PO4)6", "space_group": "P1", "property": "electric field gradients and quadrupole couplings", "method": {"name": "r²SCAN+U (U = 1.7 eV on Mn)", "program": "dft", "known_error": "In our tests on 74 crystals, none a known magnet or with a U, 83 quadrupole couplings lay typically 10% from the measured ones, but small ones can be far off, and in four salts with nearly degenerate d orbitals Fe's Mössbauer splittings were mostly 1.6 to 3 times too large."}, "notes": ["The gradients are for atoms at rest. Vzz is the tensor's principal value of largest size. A coupling is the size of eQVzz/h, for the isotope's tabulated quadrupole moment Q (Stone, IAEA, INDC(NDS)-0833, 2021). A site's number counts its element's sites in the structure's order.", "Spin–orbit coupling is left out, which can move the gradients at and beside Sb. In our tests it moved some heavy elements' by next to nothing, and Bi's in Bi₂Se₃ by over half.", "The gradients are those of the magnetic state, whose order, uneven filling of the orbitals or slight distortion can give a site a gradient or an asymmetry that the structure's symmetry forbids. Where it makes a site's atoms differ, the largest is given. An NQR line leaves out the hyperfine field of that order, which would split it.", "The remaining notes are on the crystal's structure and ground state.", "In our tests on oxides, the gap in r²SCAN with a U missed measured ones by 0.5 eV on average, and was about as often too wide as too narrow.", "r²SCAN+U can choose the wrong magnetic order, or give one to a crystal that really has none.", "With a U, an order of the d orbitals can distort a crystal far more than it really does."], "caution": "The crystal's structure or ground state is in some doubt; see the notes after the results.", "structure": {"cell": {"a": 8.253, "b": 8.299, "c": 8.8, "alpha": 62.09, "beta": 89.97, "gamma": 60.62}, "sites": [["Mn", "1a", 0, 0, 0], ["Sb", "1a", 0.2098, 0.5802, 0.6294], ["Sb", "1a", 0.4932, 0.0098, 0.4859], ["Sb", "1a", 0.7017, 0.5938, 0.1119], ["P", "1a", 0.0991, 0.0843, 0.2974], ["P", "1a", 0.3153, 0.0802, 0.8133], ["P", "1a", 0.386, 0.5055, 0.3069], ["P", "1a", 0.5989, 0.514, 0.8068], ["P", "1a", 0.8166, 0.8005, 0.3028], ["P", "1a", 0.8922, 0.7933, 0.813], ["O", "1a", 0.0935, 0.672, 0.7904], ["O", "1a", 0.1304, 0.0386, 0.1496], ["O", "1a", 0.1377, 0.885, 0.4779], ["O", "1a", 0.1758, 0.0106, 0.8551], ["O", "1a", 0.195, 0.6576, 0.1671], ["O", "1a", 0.2357, 0.3023, 0.7931], ["O", "1a", 0.2398, 0.147, 0.3253], ["O", "1a", 0.3453, 0.111, 0.6306], ["O", "1a", 0.3734, 0.479, 0.4925], ["O", "1a", 0.4565, 0.448, 0.7944], ["O", "1a", 0.4884, 0.2739, 0.3373], ["O", "1a", 0.5164, 0.917, 0.9602], ["O", "1a", 0.5233, 0.7293, 0.6225], ["O", "1a", 0.5355, 0.5711, 0.2669], ["O", "1a", 0.559, 0.5715, 0.954], ["O", "1a", 0.6146, 0.9125, 0.329], ["O", "1a", 0.7393, 0.904, 0.637], ["O", "1a", 0.8039, 0.3441, 0.8451], ["O", "1a", 0.835, 0.6287, 0.2656], ["O", "1a", 0.836, 0.9745, 0.1563], ["O", "1a", 0.8671, 0.9613, 0.8509], ["O", "1a", 0.8787, 0.6087, 0.9656], ["O", "1a", 0.8901, 0.2734, 0.2588], ["O", "1a", 0.9721, 0.6595, 0.4864]], "relaxed_in": "r²SCAN+U (U = 1.7 eV on Mn)", "starting_structure": "a calculated one from the Alexandria database"}, "values": {"sites": {"Mn": {"Vzz_1e21_V_per_m2": -9.87, "asymmetry": 0.13, "isotope": "55Mn", "quadrupole_coupling_size_MHz": 78.8, "highest_NQR_line_MHz": 23.6}, "Sb1": {"Vzz_1e21_V_per_m2": 3.36, "asymmetry": 0.39, "Vzz_axis": "at 82° to its shortest bond (to O)", "isotope": "121Sb", "quadrupole_coupling_size_MHz": 44.1, "highest_NQR_line_MHz": 12.9}, "Sb2": {"Vzz_1e21_V_per_m2": -4.14, "asymmetry": 0.36, "Vzz_axis": "towards a neighbouring O", "isotope": "121Sb", "quadrupole_coupling_size_MHz": 54.3, "highest_NQR_line_MHz": 15.9}, "Sb3": {"Vzz_1e21_V_per_m2": 3.96, "asymmetry": 0.13, "Vzz_axis": "towards a neighbouring O", "isotope": "121Sb", "quadrupole_coupling_size_MHz": 52.0, "highest_NQR_line_MHz": 15.5}, "P1": {"Vzz_1e21_V_per_m2": -2.81, "asymmetry": 0.36}, "P2": {"Vzz_1e21_V_per_m2": -3.14, "asymmetry": 0.67}, "P3": {"Vzz_1e21_V_per_m2": -4.5, "asymmetry": 0.1}, "P4": {"Vzz_1e21_V_per_m2": -4.86, "asymmetry": 0.34}, "P5": {"Vzz_1e21_V_per_m2": -2.95, "asymmetry": 0.26}, "P6": {"Vzz_1e21_V_per_m2": -3.16, "asymmetry": 0.61}, "O1": {"Vzz_1e21_V_per_m2": 13.4, "asymmetry": 0.41, "isotope": "17O", "quadrupole_coupling_size_MHz": 8.28, "highest_NQR_line_MHz": 2.41}, "O2": {"Vzz_1e21_V_per_m2": 10.4, "asymmetry": 0.31, "isotope": "17O", "quadrupole_coupling_size_MHz": 6.46, "highest_NQR_line_MHz": 1.9}, "O3": {"Vzz_1e21_V_per_m2": 14.3, "asymmetry": 0.12, "isotope": "17O", "quadrupole_coupling_size_MHz": 8.87, "highest_NQR_line_MHz": 2.65}, "O4": {"Vzz_1e21_V_per_m2": 10.6, "asymmetry": 0.27, "isotope": "17O", "quadrupole_coupling_size_MHz": 6.59, "highest_NQR_line_MHz": 1.95}, "O5": {"Vzz_1e21_V_per_m2": 8.55, "asymmetry": 0.13, "isotope": "17O", "quadrupole_coupling_size_MHz": 5.29, "highest_NQR_line_MHz": 1.58}, "O6": {"Vzz_1e21_V_per_m2": 13.4, "asymmetry": 0.41, "isotope": "17O", "quadrupole_coupling_size_MHz": 8.3, "highest_NQR_line_MHz": 2.41}, "O7": {"Vzz_1e21_V_per_m2": 13.5, "asymmetry": 0.42, "isotope": "17O", "quadrupole_coupling_size_MHz": 8.35, "highest_NQR_line_MHz": 2.43}, "O8": {"Vzz_1e21_V_per_m2": 14.1, "asymmetry": 0.22, "isotope": "17O", "quadrupole_coupling_size_MHz": 8.72, "highest_NQR_line_MHz": 2.59}, "O9": {"Vzz_1e21_V_per_m2": 13.9, "asymmetry": 0.19, "isotope": "17O", "quadrupole_coupling_size_MHz": 8.59, "highest_NQR_line_MHz": 2.56}, "O10": {"Vzz_1e21_V_per_m2": 13.2, "asymmetry": 0.51, "isotope": "17O", "quadrupole_coupling_size_MHz": 8.14, "highest_NQR_line_MHz": 2.33}, "O11": {"Vzz_1e21_V_per_m2": 13.3, "asymmetry": 0.54, "isotope": "17O", "quadrupole_coupling_size_MHz": 8.23, "highest_NQR_line_MHz": 2.35}, "O12": {"Vzz_1e21_V_per_m2": 12.8, "asymmetry": 0.33, "isotope": "17O", "quadrupole_coupling_size_MHz": 7.93, "highest_NQR_line_MHz": 2.33}, "O13": {"Vzz_1e21_V_per_m2": 13.9, "asymmetry": 0.32, "isotope": "17O", "quadrupole_coupling_size_MHz": 8.6, "highest_NQR_line_MHz": 2.53}, "O14": {"Vzz_1e21_V_per_m2": 13.9, "asymmetry": 0.34, "isotope": "17O", "quadrupole_coupling_size_MHz": 8.59, "highest_NQR_line_MHz": 2.52}, "O15": {"Vzz_1e21_V_per_m2": 12.6, "asymmetry": 0.39, "isotope": "17O", "quadrupole_coupling_size_MHz": 7.81, "highest_NQR_line_MHz": 2.28}, "O16": {"Vzz_1e21_V_per_m2": 13.4, "asymmetry": 0.44, "isotope": "17O", "quadrupole_coupling_size_MHz": 8.3, "highest_NQR_line_MHz": 2.4}, "O17": {"Vzz_1e21_V_per_m2": 14.2, "asymmetry": 0.18, "isotope": "17O", "quadrupole_coupling_size_MHz": 8.8, "highest_NQR_line_MHz": 2.62}, "O18": {"Vzz_1e21_V_per_m2": 8.71, "asymmetry": 0.21, "isotope": "17O", "quadrupole_coupling_size_MHz": 5.39, "highest_NQR_line_MHz": 1.6}, "O19": {"Vzz_1e21_V_per_m2": 13.8, "asymmetry": 0.34, "isotope": "17O", "quadrupole_coupling_size_MHz": 8.54, "highest_NQR_line_MHz": 2.51}, "O20": {"Vzz_1e21_V_per_m2": 10.4, "asymmetry": 0.24, "isotope": "17O", "quadrupole_coupling_size_MHz": 6.43, "highest_NQR_line_MHz": 1.91}, "O21": {"Vzz_1e21_V_per_m2": 10.6, "asymmetry": 0.3, "isotope": "17O", "quadrupole_coupling_size_MHz": 6.58, "highest_NQR_line_MHz": 1.94}, "O22": {"Vzz_1e21_V_per_m2": 12.7, "asymmetry": 0.42, "isotope": "17O", "quadrupole_coupling_size_MHz": 7.84, "highest_NQR_line_MHz": 2.28}, "O23": {"Vzz_1e21_V_per_m2": 14.1, "asymmetry": 0.26, "isotope": "17O", "quadrupole_coupling_size_MHz": 8.73, "highest_NQR_line_MHz": 2.59}, "O24": {"Vzz_1e21_V_per_m2": 14.0, "asymmetry": 0.18, "isotope": "17O", "quadrupole_coupling_size_MHz": 8.68, "highest_NQR_line_MHz": 2.59}}}, "ground_state": {"method": "r²SCAN+U", "program": "dft", "energy_above_hull_meV_per_atom": 0, "magnetic_order": "ferromagnetic", "kind_of_order_is_decided_in_this_method": false}, "notes_on_the_results": {"notes": ["By Löwdin's projections, Sb1's p orbital along the axis of Vzz holds 0.55 electrons, and the two across it 0.55 each on average; Sb2's p orbital along the axis of Vzz holds 0.55 electrons, and the two across it 0.55 each on average; Sb3's p orbital along the axis of Vzz holds 0.55 electrons, and the two across it 0.55 each on average. These counts move charge from anions to cations, so they compare only between sites with like neighbours, and to about 0.03 electron. In our tests an imbalance of under 0.2 electron followed the gradient poorly.", "The remaining notes are on the crystal's structure and ground state.", "The crystal's relaxation began in space group R3 with 34 atoms in the primitive cell, and didn't keep that symmetry.", "The magnetic order is undecided, since the lowest states are too close to rank with confidence. The spins lie 8.3 Å or more apart and hardly couple, so they would be paramagnetic at all but the lowest temperatures.", "The electrons with a U may settle in several states, and this is the lowest that a search found in this cell."]}, "run_times": {"this_property": ["r²SCAN+U single point with electric field gradients (34 atoms, 108 k-points, spin-polarised): 2.8 min on 16 vCPUs (AMD EPYC).", "r²SCAN+U single point (34 atoms, 108 k-points, spin-polarised): 3.3 min on 16 vCPUs (AMD EPYC).", "Together these used 97 vCPU-minutes."]}}